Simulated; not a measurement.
{"formula": "KNaTcBr6", "space_group": "P-31c", "property": "relaxed structure and formation energy", "method": {"name": "r²SCAN+rVV10", "program": "dft"}, "notes": ["A learned potential took the relaxation's first steps, and DFT finished it. No distortion of lower symmetry was looked for, except any that an order of spins or orbitals brings, so the crystal may be unstable against one.", "The hull is built from a list of measured and predicted phases of these elements, in the same method. Most of those were relaxed by a learned potential and then loosely by DFT, which in a few left the potential's cell as it was.", "In our tests the cohesive energies of 22 transition metals missed by 0.4 eV per atom on average, and a compound carries its elements' errors in proportion.", "The density takes Tc's mass number as 98.", "The formation energy is relative to bcc K, bcc Na, hcp Tc and solid Br₂.", "Our list of phases has no other structure of this formula, so none was compared.", "Technetium has no stable isotope, so this crystal is radioactive.", "Its gap is called direct or indirect in the zone of the magnetic cell, which is twice as large as the crystal's primitive cell and folds its bands.", "Without a U, the gap in r²SCAN+rVV10 of a compound with moments on an open d shell can be several times too narrow.", "r²SCAN+rVV10 can choose the wrong magnetic order, or give one to a crystal that really has none."], "structure": {"cell": {"a": 7.188, "c": 13.011}, "sites": [["K", "2b", 0, 0, 0], ["Na", "2c", "1/3", "2/3", 0.25], ["Tc", "2d", "2/3", "1/3", 0.25], ["Br", "12i", 0.0411, 0.3901, 0.6367]], "relaxed_in": "r²SCAN+rVV10", "before_relaxation": {"source": "a calculated one from the Alexandria database", "space_group": "P-31c", "cell": {"a": 7.345, "c": 13.716}, "sites": [["K", "2b", 0, 0, 0], ["Na", "2c", "1/3", "2/3", 0.25], ["Tc", "2d", "2/3", "1/3", 0.25], ["Br", "12i", 0.0456, 0.3928, 0.642]]}}, "values": {"formation_energy_eV_per_atom": -1.149, "energy_above_hull_meV_per_atom": 44, "cohesive_energy_eV_per_atom": 3.1, "band_gap_eV": 1.97, "gap_is_direct": true, "least_direct_gap_eV": 1.97, "density_g_per_cm3": 3.65, "volume_Å3_per_atom": 32.35, "magnetic_order": "antiferromagnetic", "kind_of_order_is_decided_in_this_method": true, "net_moment_μB_per_formula_unit": 0.0, "dimensions_of_bonding": 3, "is_polar": false, "nearest_neighbours_Å": {"Tc–Br": 2.52, "Na–Br": 2.91, "K–Br": 3.21}, "neighbours": {"K": "6 Br at 3.21 Å [KBr₆ octahedron]", "Na": "6 Br at 2.91 Å [NaBr₆ octahedron, angles 74 to 97°]", "Tc": "6 Br at 2.52 Å [TcBr₆ octahedron, angles 88 to 94°]", "Br": "1 Tc at 2.52 Å, 1 Na at 2.91 Å and 1 K at 3.21 Å"}, "lowest_mixture_of_other_formulas": [{"formula": "K2TcBr6", "space_group": "P2_1/c", "share_of_atoms": 0.5, "formation_energy_eV_per_atom": -1.272, "structure_is_by_analogy": true}, {"formula": "TcBr4", "space_group": "Pbca", "share_of_atoms": 0.278, "formation_energy_eV_per_atom": -0.566, "structure_is_from": "the Materials Project"}, {"formula": "NaBr", "space_group": "Fm-3m", "share_of_atoms": 0.222, "formation_energy_eV_per_atom": -1.8, "structure_is_from": "the Materials Project"}], "energy_above_that_mixture_meV_per_atom": 44}, "notes_on_the_results": {"notes": ["Through its 6 Br, Na shares edges with 3 Tc. Through its 6 Br, Tc shares edges with 3 Na. That count leaves out K."], "on_the_method": {"known_error": "On compounds with a large volume per atom in our tests, it missed measured formation enthalpies by 0.06 eV per atom and volumes by 1.7% on average. Its competing phases and elements may have used any of our builds. Put on one zero, their energies agreed within 0.13 meV per atom in nine of ten, but about one magnetic run in fifty ended in another state."}}, "run_times": {"relaxation_and_ground_state": ["The learned potential PET-MAD, first guess at the structure, which DFT may not use (18 atoms): 20 s on 4 vCPUs (Intel Xeon).", "r²SCAN+rVV10 single point, 10 runs (spin-polarised): from 6 s (18 atoms, 32 k-points) to 92 s (36 atoms, 54 k-points) on 16 vCPUs, summing to 3.9 min.", "r²SCAN+rVV10 single point (18 atoms, 32 k-points, light settings): 14 s on 4 vCPUs (Intel Xeon).", "r²SCAN+rVV10 relaxation (18 atoms, 32 k-points, spin-polarised, 6 steps): 11 s on 16 vCPUs (AMD EPYC).", "r²SCAN+rVV10 single point with band energies, 3 runs (36 atoms, 54 k-points, spin-polarised): from 50 s (bands at 17 k-points) to 3.4 min (bands at 33 k-points) on 16 vCPUs (Intel Xeon), summing to 7.3 min.", "Together these used 3.1 vCPU-hours."]}}